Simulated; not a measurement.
{"formula": "La3AgGeTe7", "space_group": "P6_3", "property": "relaxed structure and formation energy", "method": {"name": "r²SCAN+rVV10", "program": "dft"}, "notes": ["A learned potential took the relaxation's first steps, and DFT finished it. No distortion of lower symmetry was looked for, except any that an order of spins or orbitals brings, so the crystal may be unstable against one.", "The values with spin–orbit coupling rest on a further run, with no atom moved. All the others leave it out.", "The hull is built from a list of measured and predicted phases of these elements, in the same method. Most of those were relaxed by a learned potential and then loosely by DFT, which in a few left the potential's cell as it was.", "In our tests the cohesive energies of 22 transition metals missed by 0.4 eV per atom on average, and a compound carries its elements' errors in proportion.", "A label such as Te1 counts that element's sites, in the structure's order.", "Our list of phases has no other structure of this formula, so none was compared.", "r²SCAN+rVV10 puts Cu's and Ag's filled d levels too high, so such a compound's gap is typically 0.6 to 1.1 eV too narrow, and can close.", "With spin–orbit coupling a gap in r²SCAN+rVV10 is usually too narrow, so it needn't be nearer the real one than the gap without."], "caution": "Some of these results are doubtful; see the notes after them.", "values": {"formation_energy_eV_per_atom": -1.243, "energy_above_hull_meV_per_atom": 4, "cohesive_energy_eV_per_atom": 4.36, "band_gap_eV": 0.69, "gap_is_direct": false, "least_direct_gap_eV": 0.83, "density_g_per_cm3": 6.5, "volume_Å3_per_atom": 31.72, "magnetic_order": "none", "formation_energy_with_spin_orbit_eV_per_atom": -1.237, "band_gap_with_spin_orbit_eV": 0.48, "least_direct_gap_with_spin_orbit_eV": 0.63, "dimensions_of_bonding": 3, "is_polar": true, "nearest_neighbours_Å": {"Ge–Te": 2.56, "Ag–Te": 2.71, "La–Te": 3.25}, "neighbours": {"Ag": "3 Te at 2.71 Å, 2 Ag at 3.29 Å and 3 La at 3.61 Å [AgTe₃ trigonal plane]", "La": "8 Te at 3.25 to 3.50 Å and 1 Ag at 3.61 Å", "Ge": "4 Te (1 at 2.56 and 3 at 2.61 Å) [GeTe₄ tetrahedron, angles 105 to 114°]", "Te1": "1 Ge at 2.56 Å and 3 La at 3.42 Å", "Te2": "1 Ag at 2.71 Å and 4 La at 3.25 to 3.50 Å", "Te3": "1 Ge at 2.61 Å and 3 La (1 at 3.26, 1 at 3.36 and 1 at 3.47 Å)"}, "lowest_mixture_of_other_formulas": [{"formula": "LaTe2", "space_group": "P4bm", "share_of_atoms": 0.75, "formation_energy_eV_per_atom": -1.642, "structure_is_from": "the Materials Project"}, {"formula": "Ag2Te", "space_group": "P2_1/c", "share_of_atoms": 0.125, "formation_energy_eV_per_atom": -0.081, "structure_is_from": "the Materials Project"}, {"formula": "GeTe", "space_group": "R-3m", "share_of_atoms": 0.083, "formation_energy_eV_per_atom": -0.069, "structure_is_from": "Alexandria"}, {"formula": "Ge", "share_of_atoms": 0.042}], "energy_above_that_mixture_meV_per_atom": 4}, "structure": {"cell": {"a": 11.553, "c": 6.587}, "sites": [["Ag", "2a", 0, 0, 0], ["La", "6c", 0.1305, 0.3562, 0.0337], ["Ge", "2b", "1/3", "2/3", 0.621], ["Te", "2b", "1/3", "2/3", 0.2329], ["Te", "6c", 0.0987, 0.2679, 0.5202], ["Te", "6c", 0.0965, 0.5791, 0.7795]], "relaxed_in": "r²SCAN+rVV10", "before_relaxation": {"source": "a guess, made by putting other elements into another crystal's structure, and relaxing or resizing it with learned potentials", "space_group": "P6_3", "cell": {"a": 11.67, "c": 6.608}, "sites": [["Ag", "2a", 0, 0, 0], ["La", "6c", 0.1257, 0.3564, 0.031], ["Ge", "2b", "1/3", "2/3", 0.6161], ["Te", "2b", "1/3", "2/3", 0.2297], ["Te", "6c", 0.0943, 0.266, 0.5214], ["Te", "6c", 0.0999, 0.5835, 0.7773]]}}, "notes_on_the_results": {"notes": ["With a gap as narrow as this crystal's, r²SCAN+rVV10 can put the wrong valley lowest, as it does in Ge.", "Through its 3 Te, Ag shares edges with 3 La, and corners with 6 La. Through its 8 Te, La shares faces with 2 La, edges with 1 Ag, 4 La and 1 Ge, and corners with 2 Ag, 6 La and 2 Ge. Through its 4 Te, Ge shares edges with 3 La, and corners with 6 La.", "The formation energy is relative to fcc Ag, double hcp La, diamond Ge and trigonal Te.", "The relaxed crystal is itself among the listed phases, one built by analogy with a form of La₃AgGeS₇.", "No moments survive from a start with parallel spins.", "The band gap is indirect, from Γ to a point near k = (0, 0, 0.35). The least direct gap lies at a point near k = (0, 0, 0.32). Here k is in the reciprocal axes of the conventional cell.", "Its band edges weren't searched for again with spin–orbit coupling, so its gap with that may be too wide."], "on_the_method": {"known_error": "On compounds with a large volume per atom in our tests, it missed measured formation enthalpies by 0.06 eV per atom and volumes by 1.7% on average. Its competing phases and elements may have used any of our builds. Put on one zero, their energies agreed within 0.13 meV per atom in nine of ten, but about one magnetic run in fifty ended in another state."}}, "run_times": {"relaxation_and_ground_state": ["The learned potential PET-MAD, first guess at the structure, which DFT may not use (24 atoms): 15 s on 4 vCPUs (AMD EPYC).", "r²SCAN+rVV10 single point, 2 runs (24 atoms): 18 s (16 k-points, spin-polarised) and 24 s (96 k-points) on 16 vCPUs (AMD EPYC).", "r²SCAN+rVV10 single point (24 atoms, 36 k-points): 40 s on 4 vCPUs (AMD EPYC).", "r²SCAN+rVV10 relaxation (24 atoms, 45 k-points, 7 steps): 38 s on 16 vCPUs (AMD EPYC).", "r²SCAN+rVV10 single point with band energies, 2 runs (24 atoms, 45 k-points): 30 s (bands at 15 k-points) and 71 s (bands at 54 k-points) on 16 vCPUs (AMD EPYC).", "r²SCAN+rVV10+SOC single point with band energies (24 atoms, 36 k-points, bands at 11 k-points): 1.7 min on 16 vCPUs (AMD EPYC).", "Together these used 80 vCPU-minutes."]}}